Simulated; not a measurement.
{"film": "ZrSi2", "face": "ZrSi₂(021)", "precursor": "Zr(CH3O)(MeCp)2(CH3)", "co_reactants": ["Si2H6"], "abbreviations": {"MeCpH": "1-methylcyclopentadiene, C6H8", "MeCp": "methylcyclopentadienyl, C6H7"}, "about": "A calculated cycle of thermal atomic layer deposition (ALD), in growth on one face of the film itself, so it says nothing of nucleation on another material. Its values are calculated, and use a measurement only where they say so. The precursor and the process may never have been tried, and volatility wasn't calculated. * marks an adsorbed species, (g) a gas and (s) a solid. Formulas show which atoms are joined, and no multiple bonds.", "caveat": "In rev-vdW-DF2's tests of this slab with Cl, CO and an adatom, a finer k-mesh than the energies' moved an energy of adsorption by up to 0.02 eV (1.3%), a wider cell (where the site was the same) by 0.03 eV (2.3%), and more held layers by 0.10 eV (7.1%), where the percentages are of those energies' mean size. By rev-vdW-DF2's static energies this ending would take up more Si even at the film's Si-poor limit, so a lone fragment here binds to a face that would probably be partly covered.", "series": ["Thermal ALD on ZrSi₂(021) with Si2H6, in which the metal's precursor changes", "Thermal ALD on ZrSi₂(021) from Zr(CH3O)(MeCp)2(CH3), in which the co-reactant changes", "Thermal ALD from Zr(CH3O)(MeCp)2(CH3) and Si2H6, in which the film or its face changes"], "conditions": "Zr(CH3O)(MeCp)2(CH3) at 10 Pa for 2 s, then Si2H6 at 100 Pa for 10 s, each followed by 5 s in vacuum.", "method": {"slab": "The slab was cut from the crystal at rev-vdW-DF2's lattice (a = 3.698, b = 14.789, c = 3.674 Å), and is 8.9 Å thick, with its lowest 56% of atoms held and Si outermost. In rev-vdW-DF2 it had the lowest surface energy, by only 2.8%, of 36 endings of 9 low-index faces that aren't polar, each in its smallest cell, at chemical potentials midway between those of the film's equilibria with its two neighbouring solids.", "dft": "Plane-wave PAW DFT in our DFT code. Each adsorbed fragment and each step was calculated alone on a slab about 11 to 14 Å wide. Learned potentials proposed poses and paths, and rev-vdW-DF2 gave the structures and the adsorbates' harmonic vibrations. r²SCAN+rVV10, optB88-vdW and RPBE are single points on those. optB88-vdW is close kin to rev-vdW-DF2, so their agreement shows little. RPBE has no dispersion, and can leave a molecule unbound on those structures, which acts as a false barrier to its landing, so its kinetics means little for bulky precursors.", "network": "The steps were listed by rule: the loss of each ligand, the scissions of small fragments, chosen transfers of H and of ligands, and the ways to volatile products. A step outside that list may be faster. A metal complex or silane that any of our cycles doses is taken only in the pose in which it lands, even where a step makes it on the face. Some have a form that is lower by 0.2 to about 2 eV, so such a step can be far too slow. A larger ligand breaks down only by the one or two routes that a rough search with the learned potential PET-MAD found easiest, and takes H in one order. That choice matters: for one Ru precursor, adding other cycles' carbon fragments cut the growth 7 to 600 times, and the precursor's own deposition thousands of times.", "rates": "Harmonic transition-state theory, on the adsorbates' own modes less a saddle's lowest, with those under 50 cm⁻¹ raised to that, and ideal gases with their full entropy. There's no tunnelling, and equivalent paths count once. Diffusion and a molecule's landing in its adsorbed state are assumed to have no barrier. An atom joins or leaves a solid, with no barrier, as a bare adatom. On a flat face a lone one usually lies well above the solid, so the last ligand may leave more easily at a real step or island. A metal atom can also do so with one of the face's O, as at a kink, and in a further run with one halogen. Either can give etching, which may or may not be real. Where DFT's layers of a compound film's own elements, or of Al or Zn, gather into islands, atoms also pass straight between those and the solids, which can speed etching as well as growth, though a step's values are a lone adatom's. Other atoms first have to leave theirs.", "simulation": "Our own mean-field rate equations, with 15 sites a nm² and nothing fitted to measurements, ran from the clean face for up to 100 cycles. Residues can go on building up for thousands, so even a growth that isn't marked as still changing may later fall, or stop. By-products never return, one with a metal, Si or B but no C or H leaves no faster than its vapour pressure in that functional allows (where it isn't also a reactant, and the calculated solids and 100 Pa of O2 can make it up; RPBE's is often many powers of ten above the others', and can give false etching), and the face keeps its structure. In a cycle, residues stay on top and block the face, and a solid that their chemical potentials favour is only noted. The precursor was also run by itself, on the steps that all its cycles on this face share, and once more with its metal's carbides, nitrides, oxides and phosphides free to grow and one atomic layer of the film within reach. Any carbon of its own can also become graphite, with no barrier, in a third such run, and in no other. In those three its own O, and its N except on a nitride, are crowded as its other fragments are. No other solid has a surface of its own, so the model can miss the growth of an oxide that ends a real window. The cycles ended sooner only where they repeated exactly, or were very slow to integrate. Any others are marked as still changing if their deposit varied by over 5% plus 0.005 atoms a nm² in the last 30, unless they swing. A swing's mean can depend on the time steps. The metal and each calculated compound of the film's two elements can grow, with no barrier to nucleation or to mixing, though a bare metal atom reaches a compound only through its pure solid, and one atomic layer of the earlier film can react in each cycle, or in the whole of a reactant's run by itself. Many windows rest on that depth. Si or B that nothing takes up stays adsorbed, so its dose limits itself by assumption. Bare foreign adatoms that are under 1e-20 a site name no solid, unless the face also holds islands of them, or bare carbon chains.", "crowding": "A fragment's binding weakens as in DFT's layers of it, or of one with the same two or more atoms other than H, and steeply beyond the densest, which a small cell can make too sharp for a large ligand. Any other, and NH3, is raised by the layer's spreading pressure times its van der Waals footprint, and if it's volatile by at most its binding. Any attraction in DFT's layers is left out, unless single atoms gather into islands. A gas with a calculated vapour pressure counts as volatile above 1e-4 Pa, a sharp switch that can itself start or stop the growth. Only this cycle's own layers lend their curves, so another cycle on this face may crowd the same fragment differently. A molecule that may lie on top of the layer takes almost no room, so one that evaporates slowly can pile up past a layer. A metal complex's saddle is raised as its reactants are, and any other by the mean of its two sides. There are no hydrogen bonds between unlike species, so NH3 and H2O are hindered too much. In 5678 of our rev-vdW-DF2 calculations of a fragment or a saddle in a layer of another, made after this rule was chosen, the mean rise was 0.52 eV, and 0.80 eV by this rule, whose mean error was 0.50 eV (77% of the rises' mean size). 40% of those layers were of O, CO, Cl or F, and 75% on pure metals. A full layer can jam, since a step's products need their whole size in it, which can give a false lack of growth. Growth can be very sensitive to those sizes: making one residue 7% smaller cut one cycle's a hundredfold, and giving fragments that differ only in H their own sizes, in place of one, moved some onsets by over 200 K, in several functionals alike. The model also assumes that H crowds only H, that bare metal atoms crowd only each other, that a co-reactant's own O, N, halogen, Si, B, Al or Zn species crowd only each other (but for O beside a halide or oxide precursor), and that all the rest crowd each other. In DFT's layers those groups do crowd each other. The assumption stands in for a real layer's defects and for reactions on top of it, so the groups' amounts can add up to more than a real face holds. One further run has a single group. Where a layer was calculated in two cells, and its lone fragment binds more strongly in the wider one than in the narrower, that gain is left out, as is any smaller repulsion."}, "checks_against_measurements": ["This model missed our pass mark against published processes (70% of each outcome right, and temperatures within 50 K, better than guessing their median and 75% in order). So did an earlier version, whose cases guided its changes. It ran at its own doses, on flat faces, and is fitted to no case, but wasn't built blind to any. Growth counted, self-limited or not, at any temperature that the paper tried, unless one foreign solid stayed favoured. The figures are rev-vdW-DF2's. Its new cases are too few for a pass. Of 6 processes that grew the metal, it grew it in 3, but all of those are just old cases with one more dose. In 6 that grew an oxide or a nitride, it grew no metal, but nothing else either. For 7 precursors, its temperatures of decomposition were a mean 219 K from the published ones (42% of the absolute temperature; +162 K with its sign), or 120 K (23%; +40 K) if their carbon can become graphite, against 85 K for guessing their median. Many of the published ones are only upper bounds, and one is disputed. On the old cases, which are no test of the changes, it grew the metal in 19 of the 24 that did (RPBE in 4, and rev-vdW-DF2 in 2 if every adsorbate crowds every other), and wrongly in 3 of the 11 that didn't. It was off by 78 K (16%; +58 K) in 18 lowest reported temperatures of growth, against 47 K for guessing, and by 267 K (50%; +255 K) in 8 of decomposition, or 126 K (24%; +37 K) with graphite, against 86 K. Temperatures outside 50 to 650 °C count as those ends, and without graphite 9 of the 15 precursors didn't decompose below 650 °C. Most of the processes that grew the metal burn the ligands of Ru, Rh or Ir, and none confirms the model's growth from a chloride, or of a silicide or an aluminide.", "The model also missed our pass mark on published processes for Co, Cu, Ni, Pt, W and four nitrides, with no silicide or aluminide among them. They were listed beforehand, but the model was then changed after runs on closely related cycles, and a few weren't calculated. In rev-vdW-DF2 it grew the metal in 13 of 15 that did (7 if every adsorbate crowds every other, and 4 in RPBE), though two of those were only a Cu precursor's own decomposition. The count stayed at 13 until more of nitrogen's steps were added, which made it 14, but that came after these results had been seen, so the gain is no test. It grew the metal in just 2 of 12 more that had been set aside as poorer tests. It grew a conducting nitride in 2 of 10 that did, and only from 450 °C. Of 28 that gave an oxide, another nitride or nothing, it wrongly grew the conductor in 11 (4 with that crowding), and nothing in 14. With O₂ or O₃ as the only co-reactant, all 12 processes of Co, Cu, Ni and W really gave oxides, but it gave the metal in 7. It was off by a mean 122 K (23% of the absolute temperature; +89 K with its sign) in 11 lowest reported temperatures of growth, most of all on the nitrides, against 79 K for guessing their median. In 11 temperatures of decomposition, many only bounds and none on Cu or Ni, it was off by 264 K (51%; +264 K), or 135 K (26%; +84 K) with graphite, against 66 K. Those figures count as 650 °C the 2 that didn't grow below that, and the 7 that didn't decompose (1 with graphite).", "Against the tabulated enthalpies of 26 whole reactions of 12 precursors (halides, carbonyls and RuO₄), for each molecule of precursor, the mean absolute error was 1.57 eV (47% of the mean size) in rev-vdW-DF2, 1.59 (47%) in r²SCAN+rVV10, 1.94 (57%) in optB88-vdW and 1.76 (52%) in RPBE. Every one was too far uphill in every method, so the methods' spread doesn't show this error. VASP repeated three of them in all but RPBE, and was a further 0.05 to 0.36 eV uphill (2% to 13% of the error). In rev-vdW-DF2, 93 differences between them of over 0.3 eV (5.1 on average) were 15% off, and 95% had the right sign. So rev-vdW-DF2 missed our pass mark (0.5 eV and 15%). For 3 that burn two precursors' ligands, the mean absolute error was 5.53 eV (8.9% of the mean size) in rev-vdW-DF2, 4.46 (7.1%) in r²SCAN+rVV10, 5.67 (9.1%) in optB88-vdW and 4.88 (7.8%) in RPBE. So rev-vdW-DF2 missed our pass mark (the same).", "Against 15 barriers of small molecules on Ru, Rh, Ir and NiAl, derived from measurements (three are those of functionals that match molecular beams, one of them RPBE), the mean absolute error was 0.41 eV (46% of the mean size) in rev-vdW-DF2, 0.50 (55%) in r²SCAN+rVV10, 0.35 (39%) in optB88-vdW and 0.16 (18%) in RPBE. On average rev-vdW-DF2 put the 7 from the gas 0.56 eV (77%) too low, the 5 splittings on the surface 0.29 eV (31%) too low and the 3 recombinations 0.28 eV (22%) too high. In rev-vdW-DF2, 29 differences between them of over 0.2 eV (0.87 on average) were 58% off, and 86% had the right sign. So rev-vdW-DF2 missed our pass mark (0.2 eV and 25%, with differences under 50% off and 85% right in sign). RPBE met it. Trends between faces are barely tested. No measured case had a halogen, a precursor or a large ligand, or was on Mo or a silicide.", "Against 9 binding energies of H, O and small molecules on Ru, Rh and Ir, derived from measurements, the mean absolute error was 0.33 eV (29% of the mean size) in rev-vdW-DF2, 0.49 (43%) in r²SCAN+rVV10, 0.33 (29%) in optB88-vdW and 0.29 (25%) in RPBE. In rev-vdW-DF2, all of them were too strong. RPBE's error is mostly that of NH₃ and two alkanes, which it binds too weakly or not at all. In rev-vdW-DF2, 7 differences between them of over 0.2 eV (0.61 on average) were 25% off, and 100% had the right sign. So rev-vdW-DF2 missed our pass mark (0.2 eV and 25%, with differences under 50% off and 85% right in sign). Trends between faces are barely tested. No measured case had a halogen, a precursor or a large ligand, or was on Mo or a compound."], "this_network": {"fragments": 95, "steps": {"with a saddle": 134, "with no saddle on their lowest proposed path": 3, "with an estimated top": 8, "left out for want of a value": 1}, "layers": 15, "left_out": ["Zr(MeCp)* → Zr* + (MeCp)*"]}, "how_steps_are_given": "Each functional's list is the reaction energy and the barrier (electronic, in eV), and log10 of the rate constant per second at 200, 300 and 400 °C. All are for the bare face, and count from reactants that lie apart, so crowding changes them. A rate is the constant times each reactant's coverage, and a landing's is for one site at its dose's pressure. The bonds and the prefactor are rev-vdW-DF2's, and the prefactor goes with the electronic barrier at 300 °C. The lists of fastest steps rank only scissions, chosen transfers and desorption, and not additions or most other reverse steps, which may be faster.", "cycle": {"simulation": "rev-vdW-DF2's at 400 °C", "outcome": "no growth of ZrSi2, with solid SiC favoured", "route": "A closed route for one unit of film, which doesn't run at any useful rate. It's pieced together from the commonest steps in any of that simulation's cycles, with a preference for taking up a co-reactant and for ordinary by-products.", "net": {"reaction": "Zr(CH3O)(MeCp)2(CH3)(g) + Si2H6(g) → ZrSi2(s) + MeCpH(g) + cyclo[C(CH2)CHCHCHCH](g) + 1/2 C2H4(g) + HCHO(g) + 4 H2(g)", "electronic energy, and free energy at 200, 300 and 400 °C with each gas at 1 bar, in eV": {"rev-vdW-DF2": [4.09, 0.26, -0.43, -1.12], "r²SCAN+rVV10": [4.83, 0.99, 0.3, -0.39], "optB88-vdW": [4.46, 0.62, -0.07, -0.76], "RPBE": [3.58, -0.26, -0.95, -1.64]}, "agreement": "The functionals disagree on the sign at 300 °C, where they differ by up to 1.25 eV, or 286% of its mean size."}, "doses": [{"dose": "Zr(CH3O)(MeCp)2(CH3)", "sum": "Zr(CH3O)(MeCp)2(CH3)(g) + 2 Si* → ZrSi2(s) + MeCpH(g) + cyclo[C(CH2)CHCHCHCH](g) + 1/2 C2H4(g) + HCHO(g) + H2(g)", "steps": [{"step": "Zr(CH3O)(MeCp)2(CH3)(g) → Zr(CH3O)(MeCp)2(CH3)*", "rev-vdW-DF2": [-1.42, 0.0, 3.7, 3.6, 3.6], "r²SCAN+rVV10": [-1.62, 0.0, 3.7, 3.6, 3.6], "optB88-vdW": [-1.5, 0.0, 3.7, 3.6, 3.6], "RPBE": [0.06, 0.06, -4.2, -3.9, -3.6]}, {"step": "Zr(CH3O)(MeCp)2(CH3)* → Zr(CH3O)(MeCp)2* + CH3*", "note": "Its top isn't a converged saddle, but is held where a learned potential's was.", "rev-vdW-DF2": [-1.16, 0.29, 10.9, 11.4, 11.8], "r²SCAN+rVV10": [-1.2, 0.37, 10.1, 10.7, 11.2], "optB88-vdW": [-1.1, 0.25, 11.3, 11.8, 12.1], "RPBE": [-0.54, 0.01, 13.0, 13.1, 13.1], "log10_prefactor": 14.0}, {"step": "Zr(CH3O)(MeCp)2* → Zr(CH3O)(MeCp)* + (MeCp)*", "rev-vdW-DF2": [-0.62, 1.13, 1.7, 3.7, 5.1], "r²SCAN+rVV10": [-0.62, 1.19, 1.1, 3.2, 4.6], "optB88-vdW": [-0.52, 1.13, 1.7, 3.7, 5.1], "RPBE": [-0.44, 1.3, -0.1, 2.2, 3.8], "bonds_at_the_saddle": "Zr–C 2.61 Å", "log10_prefactor": 13.6}, {"step": "Zr(CH3O)(MeCp)* → Zr(MeCp)* + CH3O*", "rev-vdW-DF2": [-0.3, 0.69, 5.9, 7.2, 8.1], "r²SCAN+rVV10": [-0.36, 0.7, 5.8, 7.1, 8.0], "optB88-vdW": [-0.28, 0.69, 6.0, 7.2, 8.1], "RPBE": [-0.42, 0.45, 8.6, 9.4, 10.0], "bonds_at_the_saddle": "Zr–O 2.96 Å", "log10_prefactor": 13.3}, {"step": "Zr(MeCp)* → Zr(cyclo[C(CH2)CHCHCHCH])* + H*", "rev-vdW-DF2": [-0.11, 1.21, 1.3, 3.3, 4.7], "r²SCAN+rVV10": [-0.2, 1.31, 0.3, 2.4, 3.9], "optB88-vdW": [-0.06, 1.27, 0.7, 2.8, 4.3], "RPBE": [0.04, 1.4, -0.8, 1.6, 3.2], "bonds_at_the_saddle": "C–H 1.86 Å", "log10_prefactor": 13.9}, {"step": "Zr(cyclo[C(CH2)CHCHCHCH])* → Zr* + cyclo[C(CH2)CHCHCHCH]*", "rev-vdW-DF2": [1.51, 2.4, -11.8, -7.5, -4.4], "r²SCAN+rVV10": [1.54, 2.57, -13.7, -9.0, -5.7], "optB88-vdW": [1.56, 2.4, -11.9, -7.5, -4.4], "RPBE": [1.79, 2.68, -14.8, -9.9, -6.5], "bonds_at_the_saddle": "Zr–C 2.87 Å", "log10_prefactor": 13.6}, {"step": "cyclo[C(CH2)CHCHCHCH]* → cyclo[C(CH2)CHCHCHCH](g)", "rev-vdW-DF2": [2.32, 2.32, -6.4, -2.2, 0.8], "r²SCAN+rVV10": [2.6, 2.6, -9.3, -4.6, -1.3], "optB88-vdW": [2.25, 2.25, -5.7, -1.6, 1.3], "RPBE": [1.07, 1.07, 6.9, 8.8, 10.1], "log10_prefactor": 18.2}, {"step": "CH3O* → HCHO* + H*", "rev-vdW-DF2": [0.39, 1.63, -3.5, -0.8, 1.1], "r²SCAN+rVV10": [0.4, 1.74, -4.7, -1.7, 0.3], "optB88-vdW": [0.4, 1.7, -4.3, -1.4, 0.6], "RPBE": [0.45, 1.81, -5.4, -2.3, -0.2], "bonds_at_the_saddle": "C–H 1.76 Å", "log10_prefactor": 13.5}, {"step": "HCHO* → HCHO(g)", "rev-vdW-DF2": [1.9, 1.9, -2.2, 1.1, 3.4], "r²SCAN+rVV10": [2.05, 2.05, -3.8, -0.2, 2.3], "optB88-vdW": [1.92, 1.92, -2.5, 0.9, 3.3], "RPBE": [1.25, 1.25, 4.7, 6.8, 8.3], "log10_prefactor": 17.8}, {"step": "CH3* → CH2* + H*", "rev-vdW-DF2": [0.31, 1.05, 3.0, 4.7, 5.9], "r²SCAN+rVV10": [0.3, 1.15, 2.0, 3.9, 5.2], "optB88-vdW": [0.3, 1.08, 2.7, 4.5, 5.7], "RPBE": [0.39, 1.14, 2.1, 4.0, 5.3], "bonds_at_the_saddle": "C–H 1.79 Å", "log10_prefactor": 14.0}, {"step": "(MeCp)* + H* → MeCpH*", "rev-vdW-DF2": [0.14, 0.91, 3.7, 5.3, 6.4], "r²SCAN+rVV10": [0.12, 0.97, 3.1, 4.8, 6.0], "optB88-vdW": [0.18, 0.97, 3.1, 4.8, 6.0], "RPBE": [0.29, 0.93, 3.5, 5.1, 6.3], "bonds_at_the_saddle": "C–H 1.46 Å", "log10_prefactor": 13.3}, {"step": "MeCpH* → MeCpH(g)", "rev-vdW-DF2": [1.5, 1.5, 3.3, 6.0, 7.8], "r²SCAN+rVV10": [1.71, 1.71, 1.1, 4.1, 6.2], "optB88-vdW": [1.47, 1.47, 3.7, 6.3, 8.1], "RPBE": [0.06, 0.06, 13.0, 13.1, 13.1], "log10_prefactor": 19.2}, {"step": "2 CH2* → C2H4*", "times": "1/2", "rev-vdW-DF2": [0.09, 0.79, 3.7, 5.2, 6.3], "r²SCAN+rVV10": [0.14, 0.91, 2.4, 4.1, 5.3], "optB88-vdW": [0.16, 0.86, 2.9, 4.5, 5.7], "RPBE": [0.08, 0.9, 2.5, 4.2, 5.4], "bonds_at_the_saddle": "C–C 2.06 Å", "log10_prefactor": 12.1}, {"step": "C2H4* → C2H4(g)", "times": "1/2", "rev-vdW-DF2": [1.25, 1.25, 4.0, 6.3, 7.8], "r²SCAN+rVV10": [1.45, 1.45, 1.9, 4.5, 6.3], "optB88-vdW": [1.18, 1.18, 4.9, 7.0, 8.4], "RPBE": [0.53, 0.53, 11.8, 12.7, 13.1], "log10_prefactor": 17.3}, {"step": "2 H* → H2*", "rev-vdW-DF2": [0.97, 1.3, 0.1, 2.5, 4.1], "r²SCAN+rVV10": [1.15, 1.46, -1.6, 1.0, 2.9], "optB88-vdW": [0.96, 1.33, -0.2, 2.1, 3.8], "RPBE": [0.93, 1.29, 0.2, 2.5, 4.1], "bonds_at_the_saddle": "H–H 1.20 Å", "log10_prefactor": 13.8}, {"step": "H2* → H2(g)", "rev-vdW-DF2": [0.14, 0.14, 13.0, 13.1, 13.1], "r²SCAN+rVV10": [0.17, 0.17, 13.0, 13.1, 13.1], "optB88-vdW": [0.11, 0.11, 13.0, 13.1, 13.1], "RPBE": [-0.06, 0.0, 13.0, 13.1, 13.1], "log10_prefactor": 14.3}, {"step": "Zr* → Zr(s)", "reaction_energy_eV": {"rev-vdW-DF2": 0.42, "r²SCAN+rVV10": 0.54, "optB88-vdW": 0.37, "RPBE": 0.44}}, {"step": "1/2 Zr(s) + Si* → 1/2 ZrSi2(s)", "times": "2", "reaction_energy_eV": {"rev-vdW-DF2": -0.78, "r²SCAN+rVV10": -0.8, "optB88-vdW": -0.73, "RPBE": -0.72}}]}, {"dose": "Si2H6", "sum": "Si2H6(g) → 3 H2(g) + 2 Si*", "steps": [{"step": "Si2H6(g) → Si2H6*", "rev-vdW-DF2": [-0.55, 0.0, 5.0, 5.0, 4.9], "r²SCAN+rVV10": [-0.53, 0.0, 5.0, 5.0, 4.9], "optB88-vdW": [-0.52, 0.0, 5.0, 5.0, 4.9], "RPBE": [0.39, 0.39, -2.9, -2.0, -1.3]}, {"step": "Si2H6* → SiH3SiH2* + H*", "rev-vdW-DF2": [-1.4, 0.08, 12.1, 12.2, 12.2], "r²SCAN+rVV10": [-1.55, 0.1, 12.0, 12.0, 12.1], "optB88-vdW": [-1.3, 0.16, 11.3, 11.5, 11.6], "RPBE": [-1.33, 0.08, 12.1, 12.2, 12.2], "bonds_at_the_saddle": "Si–H 1.78 Å", "log10_prefactor": 12.9}, {"step": "SiH3SiH2* → SiH2* + SiH3*", "rev-vdW-DF2": [-0.72, 0.48, 7.9, 8.7, 9.3], "r²SCAN+rVV10": [-0.89, 0.5, 7.7, 8.6, 9.2], "optB88-vdW": [-0.66, 0.54, 7.3, 8.3, 9.0], "RPBE": [-0.7, 0.51, 7.6, 8.5, 9.2], "bonds_at_the_saddle": "Si–Si 2.69 Å", "log10_prefactor": 13.0}, {"step": "SiH3* → SiH2* + H*", "rev-vdW-DF2": [-0.27, 0.48, 8.3, 9.1, 9.6], "r²SCAN+rVV10": [-0.37, 0.5, 8.2, 9.0, 9.5], "optB88-vdW": [-0.17, 0.59, 7.2, 8.2, 8.8], "RPBE": [-0.21, 0.56, 7.5, 8.4, 9.1], "bonds_at_the_saddle": "Si–H 2.18 Å", "log10_prefactor": 13.3}, {"step": "SiH2* → SiH* + H*", "times": "2", "rev-vdW-DF2": [-0.47, 0.27, 10.9, 11.3, 11.6], "r²SCAN+rVV10": [-0.57, 0.28, 10.8, 11.3, 11.6], "optB88-vdW": [-0.46, 0.3, 10.6, 11.1, 11.4], "RPBE": [-0.48, 0.26, 11.0, 11.4, 11.7], "bonds_at_the_saddle": "Si–H 2.05 Å", "log10_prefactor": 13.7}, {"step": "SiH* → Si* + H*", "times": "2", "rev-vdW-DF2": [-0.23, 0.49, 8.5, 9.3, 9.8], "r²SCAN+rVV10": [-0.21, 0.64, 6.9, 7.9, 8.7], "optB88-vdW": [-0.22, 0.51, 8.2, 9.1, 9.7], "RPBE": [-0.18, 0.52, 8.1, 8.9, 9.6], "bonds_at_the_saddle": "Si–H 2.09 Å", "log10_prefactor": 13.6}, {"step": "2 H* → H2*", "times": "3", "values": "as above"}, {"step": "H2* → H2(g)", "times": "3", "values": "as above"}]}]}, "competing_reactions": {"fastest_steps_of_each_reactant_and_ligand": {"Zr(CH3O)(MeCp)2(CH3)*": [{"step": "Zr(CH3O)(MeCp)2(CH3)* → Zr(CH3O)(MeCp)2* + CH3*", "values": "as above"}, {"step": "Zr(CH3O)(MeCp)2(CH3)* → Zr(CH3O)(MeCp)2(CH2)* + H*", "rev-vdW-DF2": [-0.82, 0.75, 6.5, 7.6, 8.5], "r²SCAN+rVV10": [-0.86, 0.85, 5.4, 6.8, 7.7], "optB88-vdW": [-0.86, 0.77, 6.3, 7.4, 8.3], "RPBE": [-0.5, 1.01, 3.7, 5.3, 6.5], "bonds_at_the_saddle": "C–H 1.57 Å", "log10_prefactor": 14.2}, {"step": "Zr(CH3O)(MeCp)2(CH3)* → Zr(CH3O)(MeCp)2(CH3)(g)", "rev-vdW-DF2": [1.42, 1.42, 5.2, 7.6, 9.3], "r²SCAN+rVV10": [1.62, 1.62, 3.0, 5.8, 7.8], "optB88-vdW": [1.5, 1.5, 4.3, 6.9, 8.7], "RPBE": [-0.06, 0.0, 13.0, 13.1, 13.1], "log10_prefactor": 20.1}], "Si2H6*": [{"step": "Si2H6* → SiH3SiH2* + H*", "values": "as above"}, {"step": "Si2H6* → Si2H6(g)", "rev-vdW-DF2": [0.55, 0.55, 10.9, 11.8, 12.4], "r²SCAN+rVV10": [0.53, 0.53, 11.0, 11.9, 12.5], "optB88-vdW": [0.52, 0.52, 11.2, 12.0, 12.5], "RPBE": [-0.39, 0.0, 13.0, 13.1, 13.1], "log10_prefactor": 16.6}, {"step": "Si2H6* → 2 SiH3*", "note": "Its top is the highest of several saddles.", "rev-vdW-DF2": [-1.85, 0.13, 11.3, 11.5, 11.7], "r²SCAN+rVV10": [-2.07, 0.12, 11.4, 11.6, 11.7], "optB88-vdW": [-1.8, 0.1, 11.5, 11.7, 11.9], "RPBE": [-1.82, 0.01, 12.5, 12.5, 12.5], "bonds_at_the_saddle": "Si–Si 2.37 Å", "log10_prefactor": 12.6}], "CH3*": [{"step": "CH3* → CH2* + H*", "values": "as above"}, {"step": "CH3* → CH3(g)", "rev-vdW-DF2": [2.82, 2.82, -12.3, -7.3, -3.8], "r²SCAN+rVV10": [2.79, 2.79, -12.0, -7.1, -3.6], "optB88-vdW": [2.76, 2.76, -11.7, -6.8, -3.4], "RPBE": [2.29, 2.29, -6.7, -2.7, 0.1], "log10_prefactor": 17.5}], "(MeCp)*": [{"step": "(MeCp)* → cyclo[C(CH2)CHCHCHCH]* + H*", "rev-vdW-DF2": [-0.42, 1.03, 2.6, 4.3, 5.4], "r²SCAN+rVV10": [-0.56, 1.1, 1.9, 3.7, 5.0], "optB88-vdW": [-0.36, 1.11, 1.9, 3.6, 4.9], "RPBE": [-0.27, 1.31, -0.3, 1.9, 3.4], "bonds_at_the_saddle": "C–H 1.68 Å", "log10_prefactor": 13.3}], "CH3O*": [{"step": "CH3O* → CH3* + O*", "rev-vdW-DF2": [-1.37, 1.55, -2.5, 0.3, 2.2], "r²SCAN+rVV10": [-1.42, 1.79, -5.0, -1.8, 0.4], "optB88-vdW": [-1.4, 1.49, -1.8, 0.8, 2.7], "RPBE": [-1.23, 1.59, -2.9, -0.1, 1.9], "bonds_at_the_saddle": "C–O 2.04 Å", "log10_prefactor": 13.9}, {"step": "CH3O* → HCHO* + H*", "values": "as above"}]}, "the_precursor_alone": {"about": "One dose and purge of the precursor on the clean face at 400 °C, in rev-vdW-DF2's simulation.", "gases_given_off_less_taken_up_per_nm2": {"H2(g)": 5.7, "Zr(CH3O)(MeCp)2(CH3)(g)": -1.3, "MeCpH(g)": 0.52, "cyclo[C(CH2)CHCHCHCH](g)": 0.021, "HCHO(g)": 0.011}, "left_on_each_nm2": {"Si*": 5.0, "Zr(cyclo[C(CH2)CHCHCHCH])*": 1.3, "O*": 1.3, "CCC*": 0.86, "cyclo[C(CH)CCHCHCH]*": 0.54, "cyclo[CCCHCHCH]*": 0.27}, "one_of_its_routes": "Zr(CH3O)(MeCp)2(CH3)(g) → Zr(cyclo[C(CH2)CHCHCHCH])* + MeCpH(g) + 2/3 CCC* + 3 H2(g) + O*", "steps": [{"step": "Zr(CH3O)(MeCp)2(CH3)(g) → Zr(CH3O)(MeCp)2(CH3)*", "values": "as above"}, {"step": "Zr(CH3O)(MeCp)2(CH3)* → Zr(CH3O)(MeCp)2* + CH3*", "values": "as above"}, {"step": "Zr(CH3O)(MeCp)2* → Zr(MeCp)2* + CH3O*", "note": "Its lowest proposed path had no saddle. Any further barrier is the height of a pose on that path over the lowest one.", "rev-vdW-DF2": [-0.6, 3.4, 5.0, 6.1], "r²SCAN+rVV10": [-0.65, 0.95, 2.7, 4.4, 5.6], "optB88-vdW": [-0.52, 0.9, 3.2, 4.8, 6.0], "RPBE": [-0.56, 1.05, 1.6, 3.5, 4.9], "log10_prefactor": 12.8}, {"step": "Zr(MeCp)2* → Zr(MeCp)* + (MeCp)*", "note": "Its top is the highest of several saddles.", "rev-vdW-DF2": [-0.33, 1.17, 1.1, 3.2, 4.7], "r²SCAN+rVV10": [-0.33, 1.22, 0.6, 2.8, 4.3], "optB88-vdW": [-0.28, 1.14, 1.5, 3.5, 5.0], "RPBE": [-0.3, 1.18, 1.0, 3.1, 4.6], "bonds_at_the_saddle": "Zr–C 2.52 Å", "log10_prefactor": 13.5}, {"step": "Zr(MeCp)* → Zr(cyclo[C(CH2)CHCHCHCH])* + H*", "values": "as above"}, {"step": "CH3O* → CH3* + O*", "values": "as above"}, {"step": "CH3* → CH2* + H*", "times": "2", "values": "as above"}, {"step": "CH2* → CH* + H*", "times": "2", "rev-vdW-DF2": [-0.38, 0.76, 6.0, 7.2, 8.0], "r²SCAN+rVV10": [-0.44, 4.7, 6.1, 7.1], "optB88-vdW": [-0.32, 0.83, 5.2, 6.6, 7.5], "RPBE": [-0.29, 4.7, 6.1, 7.1], "bonds_at_the_saddle": "C–H 1.63 Å", "log10_prefactor": 13.9}, {"step": "CH* → C* + H*", "times": "4/3", "rev-vdW-DF2": [0.1, 1.62, -3.0, -0.1, 1.9], "r²SCAN+rVV10": [0.07, 1.73, -4.1, -1.1, 1.0], "optB88-vdW": [0.06, 1.6, -2.8, 0.0, 2.0], "RPBE": [0.19, 1.65, -3.4, -0.5, 1.6], "bonds_at_the_saddle": "C–H 1.68 Å", "log10_prefactor": 14.1}, {"step": "CH* + C* → CHC*", "times": "2/3", "rev-vdW-DF2": [0.7, 1.85, -6.5, -3.1, -0.7], "r²SCAN+rVV10": [0.84, 2.13, -9.5, -5.6, -2.8], "optB88-vdW": [0.69, 1.83, -6.3, -2.9, -0.5], "RPBE": [0.7, 1.91, -7.1, -3.6, -1.1], "bonds_at_the_saddle": "C–C 2.25 Å", "log10_prefactor": 13.2}, {"step": "CHC* → C2* + H*", "times": "2/3", "rev-vdW-DF2": [-0.05, 1.24, 1.3, 3.4, 4.9], "r²SCAN+rVV10": [-0.19, 1.27, 1.0, 3.1, 4.7], "optB88-vdW": [-0.07, 1.27, 1.1, 3.2, 4.7], "RPBE": [0.05, 1.32, 0.4, 2.7, 4.3], "bonds_at_the_saddle": "C–H 1.63 Å", "log10_prefactor": 14.3}, {"step": "(MeCp)* + H* → MeCpH*", "values": "as above"}, {"step": "MeCpH* → MeCpH(g)", "values": "as above"}, {"step": "C2* + C* → CCC*", "times": "2/3", "rev-vdW-DF2": [0.04, 1.43, -2.0, 0.6, 2.4], "r²SCAN+rVV10": [0.2, 1.71, -5.0, -1.9, 0.3], "optB88-vdW": [0.09, 1.43, -2.1, 0.5, 2.4], "RPBE": [-0.04, 1.44, -2.2, 0.5, 2.3], "bonds_at_the_saddle": "C–C 1.91 Å", "log10_prefactor": 13.1}, {"step": "2 H* → H2*", "times": "3", "values": "as above"}, {"step": "H2* → H2(g)", "times": "3", "values": "as above"}]}, "by_thermodynamics": {"about": "Each reactant's most favourable overall reaction by itself or with the film, whatever its rate, among the calculated solids and this network's gases, by rev-vdW-DF2's free energy at 300 °C.", "Zr(CH3O)(MeCp)2(CH3)": {"reaction": "29/2 ZrSi2(s) + Zr(CH3O)(MeCp)2(CH3)(g) → 1/2 ZrO2(s) + 15 ZrSi(s) + 14 SiC(s) + 10 H2(g)", "electronic energy, and free energy at 200, 300 and 400 °C with each gas at 1 bar, in eV": {"rev-vdW-DF2": [-6.92, -12.7, -13.47, -14.23], "r²SCAN+rVV10": [-8.97, -14.75, -15.51, -16.28], "optB88-vdW": [-8.27, -14.05, -14.82, -15.59], "RPBE": [-3.07, -8.85, -9.62, -10.38]}, "agreement": "The functionals agree on the sign at 300 °C, where they differ by up to 5.89 eV, or 44% of its mean size."}, "Si2H6": {"reaction": "Si2H6(g) → 2 Si(s) + 3 H2(g)", "electronic energy, and free energy at 200, 300 and 400 °C with each gas at 1 bar, in eV": {"rev-vdW-DF2": [-0.58, -1.56, -1.74, -1.92], "r²SCAN+rVV10": [-0.48, -1.46, -1.64, -1.82], "optB88-vdW": [-0.52, -1.49, -1.67, -1.86], "RPBE": [-0.12, -1.1, -1.28, -1.46]}, "agreement": "The functionals agree on the sign at 300 °C, where they differ by up to 0.46 eV, or 29% of its mean size."}}, "decomposition_in_the_gas": {"method": "Single points in Gaussian bases in our DFT code, on PBE0-D3(BJ) structures, for the single steps that a search with the learned potential OrbMol-v2 found likeliest. Saddles have transition-state theory's rates, and bonds that break without one a ceiling, from rejoining at every collision. The rates are for 10 Pa of the vapour in 100 Pa of N2, and are forward ones alone, so less is lost where the products rejoin. Surfaces, chains and routes of several steps aren't counted, and can be far faster. Against 5 measured rates of silanes' and aluminium alkyls' eliminations at high pressure, the rates were off by a mean factor of 18.1 in ωB97M-V, 19.8 in PBE0-D3(BJ) and 86.0 in r²SCAN-D4. As free-energy barriers, in ωB97M-V, 8 differences between them of over 0.2 eV (0.68 on average) were 29% off, and 100% had the right sign. So ωB97M-V missed our pass mark (tenfold, with differences under 50% off and 85% right in sign). No transition metal's rate was checked, nor the slowing at low pressure. These rates aren't in the simulation.", "Zr(CH3O)(MeCp)2(CH3)": {"fastest_at_400_°C": "Zr(CH3O)(MeCp)2(CH3) → Zr(HCHO)(MeCp)2 + CH4", "log10 of the calculated channels' forward rate per second at 200, 300 and 400 °C": {"ωB97M-V": [-4.4, -1.5, 0.6], "PBE0-D3(BJ)": [-2.4, 0.2, 2.0], "r²SCAN-D4": [-1.9, 0.6, 2.4], "ωB97M(2)": [-3.8, -0.9, 1.0]}}, "Si2H6": {"fastest_at_400_°C": "Si2H6 → SiH4 + SiH2", "doubts": ["Some of these results are doubtful; see the notes after them."], "log10 of the calculated channels' forward rate per second at 200, 300 and 400 °C": {"ωB97M-V": [-7.6, -3.8, -1.2], "PBE0-D3(BJ)": [-9.8, -5.4, -2.5], "r²SCAN-D4": [-9.9, -5.5, -2.6], "ωB97M(2)": [-8.0, -4.1, -1.5], "CCSD(T)": [-8.0, -4.1, -1.5]}, "notes_on_the_results": {"doubts": ["This molecule is one of the check's. At 327 °C and high pressure, ωB97M-V's rate for single molecules is 25 times too fast."]}}}}, "simulated_growth": {"about": "Simulated every 25 °C. Growth is the metal's atoms a nm² in the last cycle, and counts from 0.15. It's unlimited, as in chemical vapour deposition, if it's over 30 or if a dose of the precursor by itself still deposits over a quarter as much after 200 to 1,900 s of it, on the shared steps, which lack any traps or routes that this cycle's add. That deposit may then still be changing, by tenfold or more. What one reactant deposits otherwise is named at about that share, and etching is a net loss of the metal. Such rates assume an endless supply of gas. Self-limited growth needn't be saturated, since the cycle may clear the residues that stop a reactant by itself. A window is where growth is self-limited, the metal's share of the deposit is within 9 at.% of the film's, the precursor doesn't go on depositing with its residues, and no foreign solid is named. One is named only if it's favoured at the end of every dose (in unlimited growth, of the precursor's), among the elements and the incomplete set of compounds, nearly all binary, that were calculated. The face also has to hold over one atom a nm² of each of its foreign elements, even if only in whole ligands, so a solid may be favoured within a window too. Of several, the one that gains most for each of its atoms is named, though another may be more stable. All four functionals put every checked deposition from a halide, a carbonyl or RuO4 too far uphill, by about half of its enthalpy's mean size, so a lack of growth, or etching, may be false even where they agree.", "doubt": "The precursor's carbon has no sink in the model's main runs, so any that stays shuts the face, and limits the growth by assumption. A lack of deposition by the precursor alone, or a window's upper end, is therefore no sign that it's stable. In the other limit, if its carbon can also become graphite with no barrier, which may be too easy, the precursor alone first goes on depositing at 500 °C in rev-vdW-DF2. Only bare C atoms and chains become graphite, so any other fragments can jam the face, and delay that by over 100 K.", "rev-vdW-DF2": {"outcomes": {"50 to 650 °C": "no growth of ZrSi2, with solid SiC favoured"}, "°C": [100, 150, 200, 250, 300, 350, 400], "Zr in a cycle": [0, 0, 0, 0, 0, 0, 0], "Si in a cycle": [0, 0, 0, 0, 0, 0, 0], "Zr from the precursor alone, with no sink for its carbon": [0, 0, 0, 0, 0, 0, 0], "Zr from the precursor alone, if its residues can form solids, and its carbon graphite, with no barrier": [0, 0, 0, 0, 0, 0, 0], "still_changing_in_the_last_cycle": "450 to 475 and 600 to 625 °C", "C left in broken ligands by its first dose": [1.3, 9.0, 14, 18, 18, 17, 16], "at_400_°C_where_the_cycles_give_no_growth": {"left_on_each_nm2": {"Si*": 16, "CCC*": 1.7, "O*": 1.4, "Zr(cyclo[C(CH2)CHCHCHCH])*": 1.3}, "most_limiting_step": "The face is still slowly filling with O, of which the doses remove less than they bring."}}, "r²SCAN+rVV10": {"outcomes": {"50 to 650 °C": "no growth of ZrSi2, with solid SiC favoured"}, "°C": [100, 150, 200, 250, 300, 350, 400], "Zr in a cycle": [0, 0, 0, 0, 0, 0, 0], "Si in a cycle": [0, 0, 0, 0, 0, 0, 0], "Zr from the precursor alone, with no sink for its carbon": [0, 0, 0, 0, 0, 0, 0], "Zr from the precursor alone, if its residues can form solids, and its carbon graphite, with no barrier": [0, 0, 0, 0, 0, 0, 0], "still_changing_in_the_last_cycle": "525 °C", "C left in broken ligands by its first dose": [1.5, 5.4, 16, 15, 16, 18, 17], "at_400_°C_where_the_cycles_give_no_growth": {"left_on_each_nm2": {"Si*": 16, "Zr(cyclo[C(CH2)CHCHCHCH])*": 1.6, "O*": 1.0, "CCC*": 0.85}, "most_limiting_step": "Zr(cyclo[C(CH2)CHCHCHCH])* → Zr* + cyclo[C(CH2)CHCHCHCH]*, in the dose and purge of Si2H6. Its barrier on the bare face is 2.57 eV. Made ten times faster both ways, it raises the growth a few cycles later from 7.6e-05 to 0.00075, the most of 16 tried that pile up no residue. Over the last 20 of 200 more cycles the mean growth is 0.00072 with that haste, and 7.5e-05 without. It makes a bare adatom, which real growth may not need."}}, "optB88-vdW": {"outcomes": {"50 to 650 °C": "no growth of ZrSi2, with solid SiC favoured"}, "°C": [100, 150, 200, 250, 300, 350, 400], "Zr in a cycle": [0, 0, 0, 0, 0, 0, 0], "Si in a cycle": [0, 0, 0, 0, 0, 0, 0], "Zr from the precursor alone, with no sink for its carbon": [0, 0, 0, 0, 0, 0, 0], "Zr from the precursor alone, if its residues can form solids, and its carbon graphite, with no barrier": [0, 0, 0, 0, 0, 0, 0], "still_changing_in_the_last_cycle": "475 and 600 to 625 °C", "C left in broken ligands by its first dose": [1.5, 8.6, 17, 20, 18, 16, 16], "at_400_°C_where_the_cycles_give_no_growth": {"left_on_each_nm2": {"Si*": 16, "CCC*": 1.7, "O*": 1.6, "Zr(cyclo[C(CH2)CHCHCHCH])*": 1.4}, "most_limiting_step": "The face is still slowly filling with O, of which the doses remove less than they bring."}}, "RPBE": {"outcomes": {"50 to 275 °C": "no growth of ZrSi2", "300 to 575 °C": "no growth of ZrSi2, with solid SiC favoured", "600 to 650 °C": "no growth of ZrSi2"}, "°C": [100, 150, 200, 250, 300, 350, 400], "Zr in a cycle": [0, 0, 0, 0, 0, 0, 0], "Si in a cycle": [0, 0, 0, 0, 0, 0.011, 0.025], "Zr from the precursor alone, with no sink for its carbon": [0, 0, 0, 0, 0, 0, 0], "Zr from the precursor alone, if its residues can form solids, and its carbon graphite, with no barrier": [0, 0, 0, 0, 0, 0, 0], "still_changing_in_the_last_cycle": "450 °C", "C left in broken ligands by its first dose": [0, 0, 0, 0.0093, 0.015, 0.02, 0.027], "at_400_°C_where_the_cycles_give_no_growth": {"left_on_each_nm2": {"Si*": 6.6, "C*": 0.4, "Zr(cyclo[C(CH2)CHCHCHCH])*": 0.2, "O*": 0.2}, "most_limiting_step": "The face is still slowly filling with C, of which the doses remove less than they bring."}}, "rev-vdW-DF2, if every adsorbate crowds every other": {"50 to 300 °C": "no growth of ZrSi2, with solid SiC favoured", "325 to 450 °C": "no growth of ZrSi2, with solid C favoured", "475 to 650 °C": "no growth of ZrSi2"}}, "one_simulated_cycle": {"about": "Cycle 100 of rev-vdW-DF2's simulation at 400 °C, on each nm². Only the largest amounts are given.", "doses": [{"dose": "Zr(CH3O)(MeCp)2(CH3)", "gases_given_off_less_taken_up": {}, "left_after_its_purge": {"Si*": 16, "CCC*": 1.7, "O*": 1.4, "Zr(cyclo[C(CH2)CHCHCHCH])*": 1.3, "cyclo[CCCHCHCH]*": 0.54}, "change_in_solids": {}}, {"dose": "Si2H6", "gases_given_off_less_taken_up": {"H2(g)": 0.0062}, "left_after_its_purge": {"Si*": 16, "CCC*": 1.7, "O*": 1.4, "Zr(cyclo[C(CH2)CHCHCHCH])*": 1.3, "cyclo[CCCHCHCH]*": 0.54}, "change_in_solids": {}}]}, "simulated_window_up_to_400_°C": {"rev-vdW-DF2": "none", "r²SCAN+rVV10": "none", "optB88-vdW": "none", "RPBE": "none", "agreement": "No functional has one.", "rev-vdW-DF2, if every adsorbate crowds every other": "none", "rev-vdW-DF2, if the steps whose tops weren't found have no barrier": "none"}}